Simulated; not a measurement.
{"property": "binding of a point defect to a dislocation", "host": "AlSb", "host_structure": "zinc-blende", "dislocation": "30° Shockley partial", "burgers_vector": "1/6⟨112⟩, 2.52 Å long", "line": "⟨110⟩", "glide_plane": "{111}", "core": "Sb core", "form": "glide set, with its core atoms paired along the line", "defect": "Ni in place of Al", "series": ["Substitutes for Al, and its vacancy, at the 30° Shockley partial (Sb core) in AlSb, by defect", "Ni in place of Al at the dislocations of AlSb, by dislocation"], "definition": "The defect's energy in the perfect crystal less that at its best place found at the core, each over the same cell without it, so that a positive value means attraction. The defect is defined by the atoms added and removed, and may take any shape. The main value has the Fermi level at the middle of each method's own gap, and on each side the charge that HSE06 makes stable there, among those found. The cores' own bands keep their filling.", "cell": "A periodic cell of 576 atoms, 17.5 Å long along the line, has two straight dislocations of opposite sign, joined by a ribbon of intrinsic stacking fault. Each lies 21 Å from the nearest other, and the cell was strained to cancel its mean stress, except along the line. The two cores are chemically unlike, and can carry opposite charges, which shifts each one's electrostatic potential. One dislocation takes the defect.", "method": "Plane-wave PAW DFT in our DFT code, at 0 K, with no vibrations or spin–orbit coupling. Every run has a cutoff of 330 eV (the middle of its fade, and below the program's default for many elements), with our DFT code's larger frozen core for Sb, and Gaussian smearing of 0.01 eV. r²SCAN relaxed the structures, at its own lattice. The values in HSE06 and a dielectric-dependent r²SCAN hybrid (9.7% exact exchange, which is 1/ε∞ in r²SCAN) are single points on those. Each supercell's energy follows our DFT code's search for lower electronic states, magnetic ones included. The reference is a perfect supercell of 576 atoms with the same length along the line. Forces are under 0.02 eV/Å, at the k-point (¼, ¼, ¼). Charged cells have Kumagai and Oba's correction, with r²SCAN's static permittivity (a mean of 11.6), and the two cells are aligned by the potential at the atoms farthest from the cores. A charge counts only where our own test finds its carriers bound to the defect, and not spread through the cell or along a core. A carrier that only a hybrid's own relaxation would trap is missed.", "search": "At the core the learned potential PET-OMat made 68 relaxations, from unlike sites and from random leaps. At each charge of the main search another learned potential relaxed 48 starts. DFT relaxed 15 structures: the lowest of those and some sites picked for their strain or bonding, and at other charges its own lowest and some with a bond opened. The perfect crystal was searched likewise, with 7 in DFT.", "known_errors": "This kind of calculation missed its small check against measurements. In Si, r²SCAN binds neutral O 44% and neutral B 90% more strongly than measured, and neutral Au 53% more weakly, though measurements average over sites. A weaker check of sites, mostly against images of nitride alloys, passed with 9 of 10: in eight cases in GaN, AlN and diamond (four from one experiment) r²SCAN puts the solute on the observed side of the core, as its size alone would, and in GaN it picks the dislocation that gathers more Al, but not the one that gathers more Mg. Binding energies in other hosts, and the charge levels, are unchecked. In 15 repeats, a cell with 1.8 times the atoms changed r²SCAN's binding by 0.025 eV (3%) on average, and by up to 0.08 eV (20%) for a charged dopant in GaAs. In 5, a longer line changed it by 0.016 eV (1%) on average. In 29 random cases, two searches from different seeds, one twice as wide and neither with exchanges of atoms, gave main values within 0.05 eV in 25. For a vacancy and an interstitial in SiC they differed by 0.6 and 0.7 eV (19 and 66%). In 6 cases the energy at some charge differed by over 0.1 eV, so the other charges and the levels are less sure. On 67 bindings in 14 semiconductors, r²SCAN in VASP differed by 0.024 eV (2%) on average, and at most by 0.18 eV (43%), for Cu in InP. That leaves out five in which VASP ended in another spin state, and those in which it gave no value. In 58 tests of r²SCAN, PBEsol and RPBE on small cells, these settings gave forces within 0.5% of those at 600 eV with the default cores.", "doubts": ["A charged defect's binding here includes the electrostatic potential of a charged line, which depends on the distance to the other core, and in a real crystal on its screening."], "charge": {"at_the_core": -1, "in_the_perfect_crystal": -1}, "binding_energy_eV": {"r²SCAN": 0.53, "HSE06": 0.55, "dielectric-dependent r²SCAN hybrid": 0.53}, "agreement": "All find attraction. They span 0.02 eV, or 4% of their mean size.", "by_charge": {"+1": {"r²SCAN at the core": "leaves holes in a band", "r²SCAN in the perfect crystal": "2 Al + 3 Sb at 2.42–2.59 Å, 2.0 μB, and metastable, as freeing carriers to a band gains 1.71 eV"}, "0": {"r²SCAN at the core": "4 Sb at 2.53–2.55 Å, 1.0 μB", "r²SCAN in the perfect crystal": "4 Sb at 2.54–2.55 Å, 3.0 μB", "binding_eV": {"r²SCAN": 0.49, "HSE06": 0.6}}, "−1": {"r²SCAN at the core": "4 Sb at 2.55–2.62 Å, 2.0 μB", "r²SCAN in the perfect crystal": "4 Sb at 2.55–2.57 Å, 2.0 μB", "binding_eV": {"r²SCAN": 0.53, "HSE06": 0.55}}, "−2": {"r²SCAN at the core": "4 Sb at 2.50–2.56 Å, 1.0 μB", "r²SCAN in the perfect crystal": "4 Sb at 2.51–2.55 Å, 1.0 μB", "binding_eV": {"r²SCAN": 0.87, "HSE06": 0.78}}, "−3": {"r²SCAN at the core": "4 Sb at 2.40–2.52 Å, 0.0 μB, but not stable while the clean core is neutral, so the core itself may hold these carriers", "r²SCAN in the perfect crystal": "not calculated"}}, "charge_levels": {"about": "Transitions between the charges that count, in eV above the perfect crystal's valence edge, so with no shallow, hydrogen-like ones. HSE06 has only the charges that r²SCAN makes stable, or nearly so, in or near its gap, at the core or in the crystal. The core's are given only within the window in which the clean core stays neutral, as judged by the clean array's bands and by opening a bond to trap two carriers.", "r²SCAN": {"crystal's_gap": 1.52, "in_the_perfect_crystal": {"0/−1": 0.33, "−1/−2": 1.11}, "window": [0.14, 0.78], "at_the_core": {"0/−1": 0.29}, "binding_eV_with_the_Fermi_level_at_the_window's_ends": [0.49, 0.54]}, "HSE06": {"crystal's_gap": 1.79, "in_the_perfect_crystal": {"0/−1": 0.13, "−1/−2": 1.17}, "window": [0.14, 1.01], "at_the_core": {"0/−1": 0.18, "−1/−2": 0.94}, "binding_eV_with_the_Fermi_level_at_the_window's_ends": [0.59, 0.62]}}, "by_place": {"about": "r²SCAN's binding at each unlike place that it relaxed, with the charge 0 there and in the perfect crystal. It leaves out 1 where the defect didn't hold that charge or the other dislocation changed, which may be lower.", "columns": ["x from the core's middle (Å)", "y", "the clean site's volume (% over the crystal's)", "nearest atoms", "binding (eV)"], "rows": [[-2.4, 0.1, 6.5, "4 Sb at 2.53–2.55 Å, with 1 μB, for 3 in the crystal", 0.49], [2.1, 0.0, 7.0, "4 Sb at 2.52–2.56 Å, with 1 μB, for 3 in the crystal", 0.45], [-0.1, -3.6, -0.3, "4 Sb at 2.50–2.54 Å, with 1 μB, for 3 in the crystal", 0.31], [1.1, -7.3, -2.6, "4 Sb at 2.50–2.54 Å", 0.11], [-9.6, 10.8, 0.1, "4 Sb at 2.55 Å", 0.0, "between the dislocations"]]}, "structures_in_r²SCAN": {"about": "Of the main states. Atoms are given in Å from the guest, with z along the line, and at the core y normal to {111}. The crystal's nearest neighbours are 2.68 Å apart. A Löwdin charge depends on its basis, and suits only a comparison of the two places.", "clean_core": {"period_ang": 8.74, "in_8.74_ang_of_line": {"rings_of_3_4_5_or_7_atoms": {"5": 3}, "atoms_without_their_four_usual_neighbours": {"Sb bonded to 3 Al and 1 Sb": 2}}, "shortest_and_longest_bonds_ang": {"Al–Sb": [2.63, 2.77], "Sb–Sb": [2.93, 2.93]}, "least_and_greatest_bond_angle_deg": [92, 124]}, "at_the_core": {"ang_from_the_core's_middle": 2.0, "side": "level with its middle", "clean_site's_Voronoi_volume_percent_over_the_crystal's": 7.0, "clean_site's_neighbours": {"Sb": 4}, "electron's_potential_energy_at_the_clean_site_over_the_far_atoms'_eV": -0.37, "nearest_atoms": "4 Sb at 2.55–2.62 Å", "ang_off_its_site": 0.2, "host_atoms_that_moved_over_0.3_bonds": 0, "Lowdin_charge_e": 0.67, "moment_added_to_the_cell_muB": 2.0, "guest's_Hirshfeld_moment_muB": 1.17, "charge_correction_eV": 0.06, "atoms": ["Ni 0.00 0.00 0.00", "Sb -2.11 -0.86 1.15", "Sb 1.32 -0.66 -2.09", "Sb 1.44 -0.74 2.03", "Sb -0.16 2.57 -0.50", "Al -2.18 -3.47 0.51", "Al -1.48 3.58 1.56", "Al 1.54 -3.34 -2.03", "Al 0.27 0.13 4.24", "Al 2.32 3.64 -0.40", "Al 1.57 -3.40 2.32", "Al 3.92 0.15 2.03", "Al 0.31 0.16 -4.44", "Al 3.84 0.16 -2.30", "Al -4.53 0.18 0.87", "Sb -2.14 -0.95 4.07", "Sb -0.96 -4.24 -1.79", "Al -1.43 3.59 -2.72", "Sb -0.13 2.77 3.84"]}, "in_the_perfect_crystal": {"nearest_atoms": "4 Sb at 2.55–2.57 Å", "ang_off_its_site": 0.12, "host_atoms_that_moved_over_0.3_bonds": 0, "Lowdin_charge_e": 0.71, "moment_added_to_the_cell_muB": 2.0, "guest's_Hirshfeld_moment_muB": 1.24, "charge_correction_eV": 0.06, "atoms": ["Ni 0.00 0.00 0.00", "Sb 1.21 -0.87 2.06", "Sb -0.08 2.55 -0.16", "Sb -2.43 -0.79 -0.16", "Sb 1.11 -0.79 -2.18", "Al -0.01 0.00 4.25", "Al 3.72 0.00 2.11", "Al -1.28 3.55 2.01", "Al -3.78 0.01 2.01", "Al 1.23 -3.52 2.11", "Al 2.40 3.55 -0.11", "Al -2.55 -3.46 -0.11", "Al 3.66 0.01 -2.27", "Al 1.20 -3.46 -2.27", "Al -0.04 0.02 -4.44", "Al -3.81 0.02 -2.27", "Al -1.30 3.58 -2.28"]}}, "run_times": ["r²SCAN relaxation of the host alone in the dipole's cell, with a search for lower electronic states, in our DFT code (576 atoms): 37 s on one H100.", "a search of a defect's sites and shapes, with the learned potential PET-OMat, 2 runs (576 atoms): 188 to 300 s each on 16 vCPUs (AMD EPYC).", "r²SCAN relaxation of the defect in the dipole's cell, with a search for lower electronic states, in our DFT code, 15 runs (576 atoms): 69 to 140 s each on one H100.", "relaxations with a learned potential, and not DFT, 9 runs (576 atoms): 3 to 11 s each on one shared H100.", "HSE06 single point of the defect in the dipole's cell, with a search for lower electronic states, in our DFT code, 4 runs (576 atoms): 174 to 328 s each on one H100.", "HSE06 single point of the host alone in the dipole's cell, with a search for lower electronic states, in our DFT code (576 atoms): 66 s on one H100.", "r²SCAN relaxation of carriers that the clean core traps, in the dipole's cell, with a search for lower electronic states, in our DFT code, 2 runs (576 atoms): 40 to 42 s each on one H100.", "HSE06 single point of carriers that the clean core traps, in the dipole's cell, with a search for lower electronic states, in our DFT code (576 atoms): 70 s on one H100.", "dielectric-dependent r²SCAN hybrid single point of the defect in the dipole's cell, with a search for lower electronic states, in our DFT code (576 atoms): 307 s on one H100.", "dielectric-dependent r²SCAN hybrid single point of the host alone in the dipole's cell, with a search for lower electronic states, in our DFT code (576 atoms): 89 s on one H100.", "r²SCAN relaxation of the host alone in the perfect supercell, with a search for lower electronic states, in our DFT code (576 atoms): 31 s on one H100.", "r²SCAN relaxation of the defect in the perfect supercell, with a search for lower electronic states, in our DFT code, 7 runs (576 atoms): 82 to 132 s each on one H100.", "HSE06 single point of the defect in the perfect supercell, with a search for lower electronic states, in our DFT code, 3 runs (576 atoms): 242 to 289 s each on one H100.", "HSE06 single point of the host alone in the perfect supercell, with a search for lower electronic states, in our DFT code (576 atoms): 67 s on one H100.", "dielectric-dependent r²SCAN hybrid single point of the defect in the perfect supercell, with a search for lower electronic states, in our DFT code (576 atoms): 219 s on one H100.", "dielectric-dependent r²SCAN hybrid single point of the host alone in the perfect supercell, with a search for lower electronic states, in our DFT code (576 atoms): 93 s on one H100."]}